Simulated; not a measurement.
{"formula": "CaLaCuZn", "space_group": "F-43m", "property": "orbital make-up of the electronic states", "method": {"name": "r²SCAN, with Löwdin's projections of the states", "program": "our DFT code", "known_error": "In our tests on 61 crystals, our DFT code and VASP agreed within 0.05 eV on a centre and 1 point on a share nine times in ten, but another choice of orbitals often changes a share by 10 to 60% of itself, and typically moves a centre by 0.1 eV, or by 0.3 for an early metal's d and 0.7 for a metal's p."}, "notes": ["Our DFT code projects the states on free atoms' orbitals, made orthogonal by Löwdin's method, and our own script averages over energy, so counts and shares are approximate.", "A shell's centre is the mean energy of the middle 80% of its filled states, over all its element's atoms, and its marks are the means around their 10% and 90% points. Its count includes its share of the bonds, so a formally empty shell has one too.", "In our tests against measurement (in arXiv:1505.05245 and arXiv:2007.11150), r²SCAN put the d states of Zn and Cd 1.6 to 3.2 eV too high.", "Energies are from the Fermi level, and states are counted down to −12 eV, or −17 for La 5d and Zn 3d. A shell may have gaps between its marks, so its centre is a mean and needn't be a level. Weight in a distant band can pull a mark far out, and the centre too.", "Densities of states are of both spins, and are converged to about 5%, except beside narrow peaks and in dips. Those at the Fermi level are averaged over about 0.1 eV, so beside a steep edge they take in its tail.", "The rest of the states lies in shells that aren't named, such as most elements' outer s, or in no orbital, as between the atoms. Most metals' empty p shells aren't projected on, so their neighbours' counts and shares take in part of that weight.", "The empty d shell of Ca is projected on for the shares, and not for the counts.", "The d shells of Ca and La are wide enough to take in part of the neighbours' states, so their weight in the filled states and at the Fermi level can be too high.", "The f shell of La is empty in the free atom, so its count is mixed in from other states, and its weight in the filled states and at the Fermi level depends much on the projection."], "values": {"filled_shells": {"La 5d": {"electrons_per_atom": 3.1, "centre_eV": -1.55, "lower_mark_eV": -3.9, "upper_mark_eV": -0.2}, "La 4f": {"electrons_per_atom": 0.1, "centre_eV": -1.12, "lower_mark_eV": -3.4, "upper_mark_eV": -0.1}, "Cu 3d": {"electrons_per_atom": 9.8, "centre_eV": -2.74, "lower_mark_eV": -2.9, "upper_mark_eV": -2.5}, "Zn 3d": {"electrons_per_atom": 10.0, "centre_eV": -7.24, "lower_mark_eV": -7.3, "upper_mark_eV": -7.2}}, "states_at_the_fermi_level_per_eV_per_atom": 0.64, "mean_states_per_eV_per_atom_in_ranges_from_the_fermi_level": {"−1.5 to 0 eV": 0.62, "−0.3 to 0 eV": 0.87, "0 to 0.3 eV": 0.54, "0 to 1.5 eV": 0.69}, "shares_at_the_fermi_level_percent": {"La 5d": 43, "Ca 3d": 14, "La 4f": 5, "Cu 3d": 4, "the rest": 34}, "states_at_the_fermi_level_per_eV_per_atom_of_its_element": {"Ca 3d": 0.36, "La 5d": 1.09, "La 4f": 0.12, "Cu 3d": 0.097, "Zn 3d": 0.008}}, "structure": {"cell": {"a": 7.292}, "sites": [["Ca", "4a", 0, 0, 0], ["La", "4b", 0.5, 0.5, 0.5], ["Cu", "4c", 0.25, 0.25, 0.25], ["Zn", "4d", 0.75, 0.75, 0.75]], "relaxed_in": "r²SCAN", "starting_structure": "a calculated one from the Alexandria database"}, "ground_state": {"method": "r²SCAN", "program": "our DFT code", "energy_above_hull_meV_per_atom": 39, "magnetic_order": "none"}, "notes_on_the_results": {"notes": ["Within 1.5 eV of the Fermi level the density of states, per eV and atom and averaged over about 0.1 eV, is highest (1.02) at +1.05 eV. Within 1.5 eV of the Fermi level it is lowest (0.21) at the lower end of that range."]}, "run_times": {"this_property": ["Our DFT code, r²SCAN single point with density of states, 2 runs (4 atoms, 9×9×9 k-mesh, 16×16×16 k-mesh for the density of states): 20 to 24 s each on 4 vCPUs (AMD EPYC).", "Of these, the runs added for the analysis of the shells (methods run: r²SCAN) used 80 vCPU-seconds.", "Of these, the runs added for the analysis of the Fermi level (methods run: r²SCAN) used 96 vCPU-seconds.", "A calculation may also rest on runs that weren't added for it."]}}